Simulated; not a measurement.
{"material": "Rh(111) on LaPO₄(010) (monazite structure)", "family": "metal films on oxides and halides", "design": {"metal": "Rh(111)", "substrate": "LaPO4(010)"}, "interface": "Rh(111) on LaPO₄(010) (monazite structure)", "metal_structure": "fcc", "model": "A clean film on a clean face, at 0 K. It is strained to a common cell with at least six of its atoms to a layer, and never to a smaller one or a multiple of that, even where the two lattices match, so it usually meets the face at many different sites. The work of adhesion is the work to part them, or twice the metal's surface energy if that is less. The contact angle follows from it by the Young–Dupré equation.", "method": "r²SCAN+rVV10 with PAW at 450 eV, in the DFT code. The learned potential PET-MAD searched for the face's reconstruction and the film's placing, and DFT relaxed the lowest that it found, with the ceramic's lower half held and the film's outer layers rigid. There is no dipole correction. Each material's crystal and surface energy, and an insulator's band edges, were calculated once beforehand, and aren't among this design's timed runs.", "check_against_measurements": {"summary": "The work of adhesion was compared with published wetting, mostly read at second hand (Harding 1970, Ogino 1973, Li 1992, Gladkikh 2015, and others). Nearly all is of liquid drops, whose works were divided by 0.78, the median ratio of the liquids' measured tensions to the calculated surface energies. On 46 pairs, changes were 0.73 J/m² off, against 0.84 for predicting none, but changes of substrate alone were no better than predicting none, and Fe, Co and Ni on silica came out about 1 J/m² too low. So the least change is supported only for a change of metal. A single contact angle, fitted to all pairs, does better, at 0.60. Pairs that reacted in the laboratory were left out, though some are allowed here, such as Ti on MgO. The angle was not scored, and the height and the barrier are unchecked. Three pairs that were found later, on Y₂O₃ and BaTiO₃, were missed by 0.4 to 0.6 J/m², and leave those figures nearly as they are. Only 16 of the listed crystals were compared, so the rest are unchecked, as are films of Sb, Bi and compounds.", "properties": {"work of adhesion": {"bar": "missed, with an error in a change of 0.73 J/m² where at most 0.45 was allowed, and 73% of signs right where 80% were needed", "least_change_taken_as_resolved": "0.8 J/m²"}}, "failed": {"a work of adhesion's change between two substrates": "an error in a change of 0.68 J/m², against a bar of 0.45 and 0.60 for predicting no change"}}, "known_limit": "The work to part is the strained film's, while the metal's surface energy is the unstrained one. The contact angle, the cap on the work of adhesion and any interface energy therefore mix the two, and may be biased where the strain changes the film's area by over 5%, as it does in this cell. The size of that bias wasn't calculated.", "work_of_adhesion_J_per_m2": 0.71, "work_to_part_J_per_m2": 0.71, "work_to_part_before_sides_relax_J_per_m2": 0.85, "work_to_part_by_PET_MAD_J_per_m2": 0.27, "given_back_as_sides_relax_J_per_m2": {"film": 0.05, "ceramic": 0.09}, "contact_angle_degrees": 137, "metal_surface_energy_J_per_m2": 2.67, "ceramic_surface_energy_mean_of_both_faces_J_per_m2": 0.8, "first_layer_above_highest_ceramic_atom_angstrom": 2.1, "first_layer_to_nearest_ceramic_atom": {"Rh–O": {"least_angstrom": 2.13, "mean_angstrom": 3.05, "film_atoms": 15, "film_atoms_near_the_least": 3, "near_means_within_angstrom": 0.35}, "Rh–La": {"least_angstrom": 3.14, "mean_angstrom": 3.93, "film_atoms": 15, "film_atoms_near_the_least": 4, "near_means_within_angstrom": 0.35}, "Rh–P": {"least_angstrom": 3.14, "mean_angstrom": 3.99, "film_atoms": 15, "film_atoms_near_the_least": 3, "near_means_within_angstrom": 0.35}}, "in_the_top_angstrom_of_a_cell_of_the_bare_face": "2 O and 1 P", "area_angstrom2": 86.2, "film_principal_strains": [-0.0181, -0.0577], "angle_as_laid_between_film_shortest_in_plane_bond_and_face_shortest_repeat_degrees": 0.0, "k_mesh": [4, 2, 1], "electron_barrier_with_HSE06_edges_eV": 3.98, "ceramic_HSE06_gap_on_its_mesh_eV": 7.56, "barrier_range_over_the_middle_atoms_eV": 0.3, "barrier_definition": "The bulk's HSE06 conduction edge, lined up on the electrostatic potential at the slab's middle atoms, less the slab's r²SCAN+rVV10 Fermi level. The range is the span of those atoms' line-ups. That span is between single sites of a thin, relaxed slab, and isn't the mean's error. In 173 test designs the innermost atoms alone moved the mean by at most about 0.25 eV.", "bulk_HSE06_and_r2SCAN_edges_seconds_on_16_CPUs": 391, "crystals": ["LaPO₄ is indexed in P21/c, with a = 6.492 Å, b = 7.067 Å, c = 8.277 Å, β = 126.6°, as DFT relaxed it. It started from the Crystallography Open Database's entry 9001647, which PET-MAD relaxed first."], "structure_relaxed_by_PET_MAD": {"cell_angstrom": [[-4.403, -5.209, 0.0], [7.749, -10.419, 0.0], [0.0, 0.0, 33.528]], "elements": ["O", "O", "O", "O", "La", "La", "P", "P", "O", "O", "O", "O", "O", "O", "O", "O", "P", "P", "La", "La", "O", "O", "O", "O", "O", "O", "O", "O", "La", "La", "P", "P", "O", "O", "O", "O", "O", "O", "O", "O", "P", "P", "La", "La", "O", "O", "O", "O", "O", "O", "O", "O", "La", "La", "P", "P", "O", "O", "O", "O", "O", "O", "O", "O", "P", "P", "La", "La", "O", "O", "O", "O", "O", "O", "O", "O", "La", "La", "P", "P", "O", "O", "O", "O", "O", "O", "O", "O", "P", "P", "La", "La", "O", "O", "O", "O", "Rh", "Rh", "Rh", "Rh", "Rh", "Rh", "Rh", "Rh", "Rh", "Rh", "Rh", "Rh", "Rh", "Rh", "Rh", "Rh", "Rh", "Rh", "Rh", "Rh", "Rh", "Rh", "Rh", "Rh", "Rh", "Rh", "Rh", "Rh", "Rh", "Rh", "Rh", "Rh", "Rh", "Rh", "Rh", "Rh", "Rh", "Rh", "Rh", "Rh", "Rh", "Rh", "Rh", "Rh", "Rh", "Rh", "Rh", "Rh", "Rh", "Rh", "Rh", "Rh", "Rh", "Rh", "Rh", "Rh", "Rh", "Rh", "Rh", "Rh"], "positions_angstrom": [[-1.736, -5.684, 5.5], [2.139, -10.893, 5.5], [0.657, -6.499, 6.146], [4.531, -11.709, 6.146], [-2.857, -3.864, 6.584], [1.017, -9.073, 6.584], [-0.849, -6.452, 6.48], [3.025, -11.661, 6.48], [3.495, -5.45, 6.805], [7.369, -10.659, 6.805], [-1.267, -7.938, 6.654], [2.608, -13.147, 6.654], [-0.72, -2.805, 6.962], [3.155, -8.014, 6.962], [-0.926, -5.627, 7.815], [2.948, -10.836, 7.815], [-0.388, -1.489, 7.71], [3.487, -6.699, 7.71], [1.369, -4.27, 7.718], [5.243, -9.479, 7.718], [1.0, -1.769, 8.296], [4.874, -6.979, 8.296], [2.429, -6.371, 8.793], [6.303, -11.581, 8.793], [-3.036, -4.038, 8.957], [0.838, -9.247, 8.957], [-1.579, -8.7, 9.569], [2.296, -13.91, 9.569], [-1.92, -6.073, 10.035], [1.954, -11.283, 10.035], [-0.125, -8.757, 10.058], [3.749, -13.967, 10.058], [0.321, -4.531, 10.044], [4.196, -9.74, 10.044], [0.218, -7.334, 10.494], [4.092, -12.543, 10.494], [0.538, -2.122, 10.982], [4.413, -7.331, 10.982], [3.854, -15.007, 11.201], [-0.02, -9.798, 11.201], [0.166, -3.577, 11.26], [4.04, -8.786, 11.26], [2.226, -6.144, 11.27], [6.1, -11.353, 11.27], [-1.34, -3.531, 11.612], [2.534, -8.741, 11.612], [1.051, -4.177, 12.364], [4.926, -9.386, 12.364], [-1.58, -6.242, 12.478], [2.295, -11.452, 12.478], [0.81, -6.885, 13.236], [4.686, -12.092, 13.236], [-2.752, -4.279, 13.58], [1.124, -9.494, 13.591], [-0.693, -6.832, 13.585], [3.183, -12.039, 13.587], [3.341, -5.813, 13.682], [-0.525, -0.61, 13.641], [-1.067, -8.284, 13.88], [2.812, -13.494, 13.871], [-0.744, -3.069, 14.374], [3.12, -8.271, 14.399], [-0.843, -5.874, 14.799], [3.028, -11.082, 14.8], [-0.404, -1.639, 14.796], [3.464, -6.846, 14.839], [1.404, -4.351, 14.799], [5.281, -9.545, 14.793], [1.072, -1.687, 15.226], [4.938, -6.902, 15.27], [2.526, -6.35, 15.952], [6.41, -11.556, 15.907], [-2.963, -4.052, 16.078], [0.876, -9.276, 16.074], [-1.561, -8.639, 16.595], [2.337, -13.84, 16.568], [-1.944, -6.17, 17.123], [1.949, -11.346, 17.172], [-0.157, -8.909, 17.17], [3.726, -14.118, 17.157], [0.319, -4.804, 17.038], [4.282, -10.02, 17.02], [0.193, -7.577, 17.871], [4.064, -12.794, 17.88], [0.549, -2.421, 17.969], [4.511, -7.635, 18.041], [-4.029, -4.929, 18.081], [-0.161, -10.135, 18.103], [0.284, -3.894, 18.275], [4.166, -9.114, 18.269], [2.336, -6.533, 18.455], [6.17, -11.711, 18.377], [-1.189, -4.006, 18.796], [2.681, -9.17, 18.662], [1.32, -4.43, 19.268], [5.173, -9.741, 19.258], [1.042, -3.786, 21.378], [-2.391, -6.548, 21.378], [-1.468, -4.124, 20.901], [2.613, -5.878, 21.491], [-0.856, -8.652, 21.431], [0.08, -6.213, 21.443], [4.15, -7.929, 21.467], [0.701, -10.725, 21.386], [1.642, -8.288, 21.421], [5.714, -10.022, 21.346], [2.253, -12.802, 21.404], [3.195, -10.398, 21.424], [7.253, -12.136, 21.405], [3.823, -14.895, 21.41], [4.754, -12.491, 21.423], [-0.109, -4.739, 23.606], [0.852, -2.331, 23.6], [-2.593, -5.09, 23.59], [1.448, -6.835, 23.642], [2.4, -4.392, 23.659], [-1.054, -7.168, 23.635], [3.002, -8.919, 23.641], [3.957, -6.482, 23.651], [0.501, -9.262, 23.636], [4.553, -11.003, 23.623], [5.507, -8.57, 23.644], [2.054, -11.345, 23.618], [6.103, -13.102, 23.596], [7.041, -10.652, 23.577], [3.603, -13.436, 23.641], [-1.242, -5.696, 25.841], [-0.291, -3.265, 25.841], [0.66, -0.834, 25.841], [0.308, -7.78, 25.841], [1.259, -5.348, 25.841], [2.21, -2.918, 25.841], [1.858, -9.863, 25.841], [2.808, -7.432, 25.841], [3.759, -5.001, 25.841], [3.407, -11.947, 25.841], [4.358, -9.516, 25.841], [5.309, -7.085, 25.841], [4.957, -14.031, 25.841], [5.908, -11.6, 25.841], [6.859, -9.169, 25.841], [1.059, -3.844, 28.028], [-2.392, -6.622, 28.028], [-1.442, -4.191, 28.028], [2.609, -5.927, 28.028], [-0.843, -8.706, 28.028], [0.108, -6.275, 28.028], [4.159, -8.011, 28.028], [0.707, -10.79, 28.028], [1.658, -8.358, 28.028], [5.708, -10.095, 28.028], [2.257, -12.873, 28.028], [3.208, -10.442, 28.028], [7.258, -12.179, 28.028], [3.807, -14.957, 28.028], [4.758, -12.526, 28.028]]}, "structure_relaxed_by_DFT": {"cell_angstrom": [[-4.403, -5.209, 0.0], [7.749, -10.419, 0.0], [0.0, 0.0, 33.528]], "elements": ["O", "O", "O", "O", "La", "La", "P", "P", "O", "O", "O", "O", "O", "O", "O", "O", "P", "P", "La", "La", "O", "O", "O", "O", "O", "O", "O", "O", "La", "La", "P", "P", "O", "O", "O", "O", "O", "O", "O", "O", "P", "P", "La", "La", "O", "O", "O", "O", "O", "O", "O", "O", "La", "La", "P", "P", "O", "O", "O", "O", "O", "O", "O", "O", "P", "P", "La", "La", "O", "O", "O", "O", "O", "O", "O", "O", "La", "La", "P", "P", "O", "O", "O", "O", "O", "O", "O", "O", "P", "P", "La", "La", "O", "O", "O", "O", "Rh", "Rh", "Rh", "Rh", "Rh", "Rh", "Rh", "Rh", "Rh", "Rh", "Rh", "Rh", "Rh", "Rh", "Rh", "Rh", "Rh", "Rh", "Rh", "Rh", "Rh", "Rh", "Rh", "Rh", "Rh", "Rh", "Rh", "Rh", "Rh", "Rh", "Rh", "Rh", "Rh", "Rh", "Rh", "Rh", "Rh", "Rh", "Rh", "Rh", "Rh", "Rh", "Rh", "Rh", "Rh", "Rh", "Rh", "Rh", "Rh", "Rh", "Rh", "Rh", "Rh", "Rh", "Rh", "Rh", "Rh", "Rh", "Rh", "Rh"], "positions_angstrom": [[-1.736, -5.684, 5.5], [2.139, -10.893, 5.5], [0.657, -6.499, 6.146], [4.531, -11.709, 6.146], [-2.857, -3.864, 6.584], [1.017, -9.073, 6.584], [-0.849, -6.452, 6.48], [3.025, -11.661, 6.48], [3.495, -5.45, 6.805], [7.369, -10.659, 6.805], [-1.267, -7.938, 6.654], [2.608, -13.147, 6.654], [-0.72, -2.805, 6.962], [3.155, -8.014, 6.962], [-0.926, -5.627, 7.815], [2.948, -10.836, 7.815], [-0.388, -1.489, 7.71], [3.487, -6.699, 7.71], [1.369, -4.27, 7.718], [5.243, -9.479, 7.718], [1.0, -1.769, 8.296], [4.874, -6.979, 8.296], [2.429, -6.371, 8.793], [6.303, -11.581, 8.793], [-3.036, -4.038, 8.957], [0.838, -9.247, 8.957], [-1.579, -8.7, 9.569], [2.296, -13.91, 9.569], [-1.92, -6.073, 10.035], [1.954, -11.283, 10.035], [-0.125, -8.757, 10.058], [3.749, -13.967, 10.058], [0.321, -4.531, 10.044], [4.196, -9.74, 10.044], [0.218, -7.334, 10.494], [4.092, -12.543, 10.494], [0.538, -2.122, 10.982], [4.413, -7.331, 10.982], [3.854, -15.007, 11.201], [-0.02, -9.798, 11.201], [0.166, -3.577, 11.26], [4.04, -8.786, 11.26], [2.226, -6.144, 11.27], [6.1, -11.353, 11.27], [-1.34, -3.531, 11.612], [2.534, -8.741, 11.612], [1.051, -4.177, 12.364], [4.926, -9.386, 12.364], [-1.58, -6.242, 12.478], [2.295, -11.452, 12.478], [0.806, -6.896, 13.23], [4.688, -12.094, 13.23], [-2.753, -4.279, 13.571], [1.112, -9.489, 13.571], [-0.698, -6.84, 13.586], [3.183, -12.045, 13.582], [3.331, -5.825, 13.64], [-0.522, -0.62, 13.606], [-1.076, -8.292, 13.881], [2.815, -13.502, 13.868], [-0.747, -3.079, 14.365], [3.111, -8.286, 14.382], [-0.842, -5.878, 14.799], [3.028, -11.089, 14.796], [-0.405, -1.643, 14.766], [3.457, -6.855, 14.796], [1.39, -4.347, 14.794], [5.277, -9.545, 14.775], [1.068, -1.684, 15.207], [4.932, -6.903, 15.226], [2.52, -6.346, 15.909], [6.399, -11.549, 15.866], [-2.964, -4.044, 16.06], [0.865, -9.266, 16.036], [-1.577, -8.658, 16.596], [2.328, -13.859, 16.558], [-1.951, -6.179, 17.117], [1.949, -11.356, 17.107], [-0.16, -8.917, 17.142], [3.724, -14.121, 17.138], [0.302, -4.833, 17.067], [4.282, -10.029, 17.006], [0.19, -7.582, 17.84], [4.052, -12.788, 17.851], [0.518, -2.421, 17.901], [4.493, -7.625, 17.98], [-4.016, -4.928, 18.069], [-0.143, -10.144, 18.071], [0.244, -3.88, 18.276], [4.168, -9.102, 18.239], [2.309, -6.503, 18.361], [6.15, -11.7, 18.296], [-1.198, -3.966, 18.844], [2.697, -9.172, 18.668], [1.314, -4.383, 19.258], [5.209, -9.7, 19.216], [1.063, -3.79, 21.309], [-2.401, -6.562, 21.357], [-1.46, -4.132, 21.125], [2.605, -5.88, 21.422], [-0.845, -8.647, 21.401], [0.089, -6.23, 21.391], [4.143, -7.927, 21.434], [0.689, -10.723, 21.366], [1.644, -8.305, 21.371], [5.682, -10.01, 21.272], [2.245, -12.801, 21.385], [3.176, -10.383, 21.399], [7.249, -12.115, 21.378], [3.795, -14.886, 21.362], [4.736, -12.47, 21.373], [-0.101, -4.738, 23.562], [0.851, -2.32, 23.55], [-2.596, -5.082, 23.542], [1.45, -6.825, 23.593], [2.404, -4.386, 23.609], [-1.054, -7.165, 23.596], [3.006, -8.907, 23.613], [3.954, -6.474, 23.617], [0.501, -9.252, 23.602], [4.554, -10.995, 23.58], [5.508, -8.56, 23.599], [2.054, -11.337, 23.589], [6.103, -13.081, 23.553], [7.046, -10.639, 23.533], [3.604, -13.426, 23.599], [-1.24, -5.689, 25.798], [-0.289, -3.258, 25.798], [0.662, -0.827, 25.798], [0.31, -7.773, 25.798], [1.261, -5.342, 25.798], [2.212, -2.91, 25.798], [1.86, -9.856, 25.798], [2.81, -7.425, 25.798], [3.762, -4.994, 25.798], [3.409, -11.94, 25.798], [4.36, -9.509, 25.798], [5.311, -7.078, 25.798], [4.959, -14.024, 25.798], [5.91, -11.593, 25.798], [6.861, -9.162, 25.798], [1.061, -3.837, 27.985], [-2.39, -6.615, 27.985], [-1.44, -4.184, 27.985], [2.611, -5.92, 27.985], [-0.841, -8.699, 27.985], [0.11, -6.268, 27.985], [4.161, -8.004, 27.985], [0.709, -10.783, 27.985], [1.66, -8.352, 27.985], [5.71, -10.088, 27.985], [2.259, -12.866, 27.985], [3.21, -10.435, 27.985], [7.26, -12.172, 27.985], [3.809, -14.95, 27.985], [4.76, -12.519, 27.985]]}, "run_times": ["search of a film's placings with PET-MAD (156 atoms): 193 s on 16 vCPUs (AMD EPYC).", "r²SCAN+rVV10 relaxation of a slab, 5 runs (60 to 156 atoms): 45 to 759 s each on 16 vCPUs (AMD EPYC, Intel Xeon).", "r²SCAN+rVV10 levels of a slab (156 atoms): 215 s on 16 vCPUs (Intel Xeon)."]}